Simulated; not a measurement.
{"formula": "Ag2SO4", "space_group": "I-42m", "property": "Seebeck coefficient against doping and temperature", "of": {"carriers": "electrons"}, "method": {"name": "Boltzmann equation at a constant relaxation time, on r²SCAN's bands with spin–orbit coupling", "program": "The DFT code and BoltzTraP2 26.3.1", "known_error": "In our only tests with gaps over 1 eV in r²SCAN, on three oxides and TiCoSb, whose gaps reach 2.2 eV, it fell short of all 14 measured coefficients, typically by a third."}, "notes": ["BoltzTraP2 interpolated the bands from 102 k-points that symmetry leaves distinct, and misses further points near the edges by about 1 meV.", "Each mass is that of one parabolic band with as many electrons and the same conductivity or Seebeck coefficient.", "The values without an axis are for grains of all orientations side by side.", "While one sign of carrier conducts, the coefficient depends on how the relaxation time changes with energy, and not on its length. The second set of values has scattering in proportion to the density of states, which in doped crystals missed measurements by more, nearly always falling short, and sometimes had the wrong sign.", "The highest power factor is sought among the dopings of 10¹⁷ to 10²¹ per cm³ that give the coefficient the carriers' own sign, and leave the Fermi level within 0.5 eV of the gap.", "Doping only moves the Fermi level in the static crystal's bands, which is crude at 10²¹ per cm³. Phonon drag and polarons are left out, and whether the crystal can be so doped or so heated isn't calculated.", "The remaining notes are on the crystal's structure and ground state.", "r²SCAN puts Cu's and Ag's filled d levels too high, so such a compound's gap is typically 0.8 to 1.5 eV too narrow, and can close."], "caution": "Some of these results are doubtful; see the notes after them.", "structure": {"cell": {"a": 5.953, "c": 5.959}, "sites": [["Ag", "4d", 0, 0.5, 0.25], ["S", "2a", 0, 0, 0], ["O", "8i", 0.1459, 0.1459, 0.141]], "relaxed_in": "r²SCAN", "starting_structure": "a calculated one from the Alexandria database"}, "values": {"net_doping_per_cm3": [1e+18, 1e+19, 1e+20, 1e+21], "seebeck_coefficient_microvolt_per_K": {"300 K": [-404, -214, -69, null], "600 K": [-495, -299, -125, null], "900 K": [-548, -352, -168, null]}, "seebeck_coefficient_with_scattering_by_density_of_states_microvolt_per_K": {"300 K": [-355, -170, -44, null], "600 K": [-446, -252, -88, null], "900 K": [-498, -302, -124, null]}, "seebeck_coefficient_by_axis_microvolt_per_K": {"a": {"300 K": [-404, -214, -69, null], "600 K": [-495, -299, -125, null], "900 K": [-548, -352, -168, null]}, "c": {"300 K": [-404, -213, -69, null], "600 K": [-494, -298, -124, null], "900 K": [-548, -351, -167, null]}}, "conductivity_over_relaxation_time_1e18_per_ohm_m_s": {"300 K": [0.056, 0.56, 5.3, null], "600 K": [0.054, 0.54, 5.2, null], "900 K": [0.053, 0.53, 5.1, null]}, "conductivity_over_relaxation_time_by_axis_1e18_per_ohm_m_s": {"a": {"300 K": [0.062, 0.62, 5.9, null], "600 K": [0.06, 0.6, 5.8, null], "900 K": [0.059, 0.58, 5.7, null]}, "c": {"300 K": [0.044, 0.44, 4.2, null], "600 K": [0.043, 0.43, 4.1, null], "900 K": [0.041, 0.41, 4.0, null]}}, "undoped_seebeck_coefficient_microvolt_per_K": {"900 K": -342}, "undoped_seebeck_coefficient_with_scattering_by_density_of_states_microvolt_per_K": {"900 K": -670}, "undoped_seebeck_coefficient_by_axis_microvolt_per_K": {"a": {"900 K": -288}, "c": {"900 K": -522}}, "undoped_conductivity_over_relaxation_time_1e18_per_ohm_m_s": {"900 K": 0.0014}, "undoped_conductivity_over_relaxation_time_by_axis_1e18_per_ohm_m_s": {"a": {"900 K": 0.0017}, "c": {"900 K": 0.00099}}, "undoped_carriers_of_each_sign_per_cm3": {"900 K": 1.9e+16}, "fermi_level_above_the_conduction_band_bottom_eV": {"300 K": [-0.06, 0.01, 0.15, null], "600 K": [-0.17, -0.04, 0.13, null], "900 K": [-0.3, -0.12, 0.11, null]}, "conductivity_mass_in_electron_masses": {"300 K": [0.5, 0.51, 0.53, null], "600 K": [0.52, 0.52, 0.54, null], "900 K": [0.53, 0.54, 0.55, null]}, "seebeck_mass_in_electron_masses": {"300 K": [0.5, 0.5, 0.51, null], "600 K": [0.5, 0.51, 0.51, null], "900 K": [0.51, 0.51, 0.52, null]}, "highest_power_factor_over_relaxation_time_1e10_W_per_m_K2_s": {"300 K": 3.0, "600 K": 8.2, "900 K": 15}, "doping_at_that_power_factor_per_cm3": {"300 K": 3e+19, "600 K": 9e+19, "900 K": 2e+20}, "seebeck_coefficient_at_that_power_factor_microvolt_per_K": {"300 K": -130, "600 K": -132, "900 K": -134}, "gap_of_these_bands_eV": 1.32}, "ground_state": {"method": "r²SCAN", "program": "dft", "energy_above_hull_meV_per_atom": 26, "magnetic_order": "none"}, "notes_on_the_results": {"notes": ["The bands have a gap of 1.32 eV, against a gap of 1.34 eV without spin–orbit coupling.", "Within 0.3 eV of their bottom, the conduction bands have minima at Γ (one valley).", "The undoped values hang on the gap, and the coefficient above all on the assumption that electrons and holes have the same relaxation time. At 900 K they hold only for a perfect crystal, since a real one's defects can outnumber so few carriers. At 300 and 600 K the gap is too wide for the sums to give them.", "A null Seebeck coefficient at one doping is where the Fermi level would lie over 0.5 eV beyond the gap, which wasn't calculated.", "The remaining notes are on the crystal's structure and ground state.", "The crystal lies 26 meV per atom above another structure of this formula, one from the Materials Project in space group Fddd."]}, "run_times": {"this_property": ["r²SCAN+SOC single point with band energies, 2 runs (7 atoms, 5×5×5 k-mesh): 8 s (bands at 80 k-points) and 15 s (bands at 40 k-points) on 16 vCPUs.", "r²SCAN+SOC single point with band energies (7 atoms, 5×5×5 k-mesh, bands at 22 k-points): 19 s on 4 vCPUs (Intel Xeon).", "BoltzTraP2, band interpolation and Boltzmann transport (7 atoms, 6 bands, 102 irreducible k-points): 7 s on 4 vCPUs (AMD EPYC).", "BoltzTraP2, band interpolation and search for valleys (7 atoms, 6 bands, 102 irreducible k-points): 3 s on 4 vCPUs (AMD EPYC).", "Together these used 8.1 vCPU-minutes."]}}